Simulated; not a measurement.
{"formula": "Cu2CdSiSe4", "space_group": "I-42m", "property": "band gap", "method": {"name": "HSE06, without phonons or spin–orbit coupling, but for the values that name the coupling", "program": "dft", "known_error": "In our tests on 80 compounds of Cu or Ag, HSE06 missed the measured gap by 0.35 eV on average, and was usually too narrow."}, "structure": {"cell": {"a": 5.735, "c": 10.891}, "sites": [["Cu", "4d", 0, 0.5, 0.25], ["Cd", "2a", 0, 0, 0], ["Si", "2b", 0, 0, 0.5], ["Se", "8i", 0.2229, 0.2229, 0.3687]], "relaxed_in": "r²SCAN", "starting_structure": "a calculated one from the Alexandria database"}, "values": {"band_gap_eV": 1.52, "gap_type": "direct", "valence_top_at": "Γ", "conduction_bottom_at": "Γ", "least_direct_gap_eV": 1.52, "band_gap_with_spin_orbit_eV": 1.48}, "ground_state": {"method": "r²SCAN", "program": "dft", "energy_above_hull_meV_per_atom": 0, "band_gap_eV": 0.75, "magnetic_order": "none"}, "notes_on_the_results": {"notes": ["The gap with spin–orbit coupling is HSE06's, less the 0.04 eV that the coupling takes from the gap in r²SCAN on this structure."]}, "run_times": {"this_property": ["HSE06 single point with band energies (8 atoms, 75 k-points, bands at 1 k-point): 47 s on 16 vCPUs (AMD EPYC).", "r²SCAN+SOC single point with band energies (8 atoms, 75 k-points, with a search for the band edges over many further k-points): 59 s on 16 vCPUs (AMD EPYC).", "Together these used 28 vCPU-minutes.", "Of these, the runs added for a study of the band edges with spin–orbit coupling (methods run: r²SCAN+SOC) used 16 vCPU-minutes.", "A calculation may also rest on runs that weren't added for it."]}}